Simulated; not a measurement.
{"formula": "CaFe2O2(PO4)2", "space_group": "Fddd", "property": "relaxed structure and formation energy", "method": {"name": "r²SCAN+U (U = 2.5 eV on Fe)", "program": "dft", "known_error": "On oxides and halides with a U in our tests, it missed measured formation enthalpies by 0.03 eV per atom and volumes by 1% on average. Its competing phases and elements may have used any of our builds. Put on one zero, their energies agreed within 0.13 meV per atom in nine of ten, but about one magnetic run in fifty ended in another state."}, "notes": ["DFT took every step of the relaxation. No distortion of lower symmetry was looked for, except any that an order of spins or orbitals brings, so the crystal may be unstable against one.", "The hull is built from a list of measured and predicted phases of these elements, in the same method. Most of those were relaxed by a learned potential and then loosely by DFT, which in a few left the potential's cell as it was.", "The energies of the metals with a U, and of O₂, F₂ and Cl₂, each have a shift that is fitted to measured formation enthalpies.", "A label such as O1 counts that element's sites, in the structure's order.", "The formation energy is relative to fcc Ca, Fe's fitted energy, black P (measured enthalpies usually start from red P or else from white P, which lies higher) and O₂'s fitted energy.", "r²SCAN+U can choose the wrong magnetic order, or give one to a crystal that really has none."], "caution": "Some of these results are doubtful; see the notes after them.", "structure": {"origin_choice": 2, "cell": {"a": 7.266, "b": 11.534, "c": 15.581}, "sites": [["Ca", "8a", 0.125, 0.125, 0.125], ["Fe", "16d", 0.5, 0.5, 0.5], ["P", "16g", 0.125, 0.125, 0.3323], ["O", "16g", 0.125, 0.125, 0.5495], ["O", "32h", 0.0443, 0.3675, 0.5242], ["O", "32h", 0.109, 0.0178, 0.859]], "relaxed_in": "r²SCAN+U (U = 2.5 eV on Fe)", "before_relaxation": {"source": "a calculated one from the Alexandria database", "space_group": "Fddd", "origin_choice": 2, "cell": {"a": 7.32, "b": 11.878, "c": 15.628}, "sites": [["Ca", "8a", 0.125, 0.125, 0.125], ["Fe", "16d", 0.5, 0.5, 0.5], ["P", "16g", 0.125, 0.125, 0.3323], ["O", "16g", 0.125, 0.125, 0.5546], ["O", "32h", 0.043, 0.364, 0.5232], ["O", "32h", 0.1034, 0.0204, 0.859]]}}, "values": {"formation_energy_eV_per_atom": -2.193, "energy_above_hull_meV_per_atom": 118, "band_gap_eV": 0.0, "states_at_fermi_level_per_eV_per_atom": 0.03, "unenhanced_sommerfeld_coefficient_mJ_per_K2_per_mol_of_atoms": 0.07, "density_g_per_cm3": 3.8, "volume_Å3_per_atom": 10.88, "magnetic_order": "ferromagnetic", "kind_of_order_is_decided_in_this_method": false, "net_moment_μB_per_formula_unit": 8.0, "dimensions_of_bonding": 3, "is_polar": false, "nearest_neighbours_Å": {"P–O": 1.53, "Fe–O": 1.87, "Ca–O": 2.38}, "neighbours": {"Ca": "8 O (4 at 2.38 and 4 at 2.63 Å)", "Fe": "6 O (2 at 1.87, 2 at 1.99 and 2 at 2.05 Å) [FeO₆ octahedron, angles 81 to 99°]", "P": "4 O (2 at 1.53 and 2 at 1.54 Å)", "O1": "2 Fe at 1.87 Å (131° apart)", "O2": "1 P at 1.53 Å, 1 Fe at 2.05 Å (P–O–Fe 137°) and 1 Ca at 2.63 Å", "O3": "1 P at 1.54 Å, 1 Fe at 1.99 Å (P–O–Fe 123°) and 1 Ca at 2.38 Å"}, "shortest_distances_of_other_pairs_Å": {"Fe–Fe": 3.41, "Ca–Fe": 3.65}, "lowest_mixture_of_other_formulas": [{"formula": "CaFe3O(PO4)3", "space_group": "P2_1/m", "share_of_atoms": 0.733, "formation_energy_eV_per_atom": -2.398, "structure_is_from": "the Materials Project"}, {"formula": "Ca9Fe(PO4)7", "space_group": "R3c", "share_of_atoms": 0.15, "formation_energy_eV_per_atom": -3.115, "structure_is_from": "the Materials Project"}, {"formula": "O2", "share_of_atoms": 0.067}, {"formula": "Fe2O3", "space_group": "R-3c", "share_of_atoms": 0.05, "formation_energy_eV_per_atom": -1.703, "structure_is_from": "the Materials Project"}], "energy_above_that_mixture_meV_per_atom": 118, "lower_form_from_a_second_start": {"space_group": "Fddd", "origin_choice": 2, "cell": {"a": 7.155, "b": 12.379, "c": 14.992}, "sites": [["Ca", "8a", 0.125, 0.125, 0.125], ["Fe", "16d", 0.5, 0.5, 0.5], ["P", "16g", 0.125, 0.125, 0.3318], ["O", "16g", 0.125, 0.125, 0.5772], ["O", "32h", 0.0446, 0.3599, 0.5207], ["O", "32h", 0.0959, 0.0261, 0.858]]}}, "notes_on_the_results": {"notes": ["The states at the Fermi level are averaged over about 0.1 eV. Its bands overlap so little that this average may be what gives it most of them, so they and the Sommerfeld coefficient are only rough.", "A second start reached a lower form with another magnetic state, so the kind of order isn't decided.", "Through its 8 O, Ca shares edges with 4 Fe and 2 P, and corners with 4 P. Through its 6 O, Fe shares edges with 2 Ca, and corners with 2 Fe (Fe–O–Fe 131°) and 4 P. Through its 4 O, P shares an edge with 1 Ca, and corners with 2 Ca and 4 Fe.", "Started from a learned potential's guess instead, DFT relaxes the crystal into another form, with space group Fddd and 11.07 Å³ per atom, which is 65 meV per atom lower, and which the energy above the hull doesn't count. That form is antiferromagnetic, with moments of up to 3.97 μB within atomic spheres.", "Neighbours in that form: Ca has 8 O (4 at 2.46 and 4 at 2.51 Å) [distorted CaO₈ cube]. Fe has 6 O (2 at 1.98, 2 at 2.03 and 2 at 2.13 Å) [FeO₆ octahedron, angles 80 to 100°]. P has 4 O (2 at 1.53 and 2 at 1.54 Å). O1 has 1 O at 1.43 Å and 2 Fe at 2.13 Å. O2 has 1 P at 1.53 Å, 1 Fe at 2.03 Å (P–O–Fe 138°) and 1 Ca at 2.51 Å. O3 has 1 P at 1.54 Å, 1 Fe at 1.98 Å (P–O–Fe 122°) and 1 Ca at 2.46 Å. The shortest Fe–Fe distance is 3.57 Å and Ca–Fe 3.62 Å.", "The other values and the later notes are of the crystal, and not of that form.", "No other structure of this formula was found to lie lower.", "The magnetic order is undecided, since the lowest states are too close to rank with confidence.", "The gap depends on the order: in r²SCAN+U and on the same k-points, another state, with opposed spins and no net moment, has a gap of 0.45 eV.", "Occupations of the d shells' natural orbitals, out of 1 for each spin, with U = 2.5 eV on Fe: Fe, majority 1.00, 0.99 × 3, 0.85 and minority 0.31, 0.23, 0.17, 0.12, 0.07.", "The electrons with a U may settle in several states, and this is the lowest that a search found in this cell.", "It has no gap, as the valence and conduction bands overlap, by at least 0.05 eV.", "The crystal comes out as a metal with its U, which suits insulators: a U favours moments, and an order of charges or orbitals that would open a gap can be missed."]}, "run_times": {"relaxation_and_ground_state": ["The learned potential PET-OMat, first guess at the structure, which DFT may not use (30 atoms): 14 s on 4 vCPUs (AMD EPYC).", "r²SCAN+U single point, 8 runs (30 atoms): from 18 s (63 k-points, light settings) to 39 s (32 k-points, spin-polarised) on 4 vCPUs (AMD EPYC), summing to 3.6 min.", "r²SCAN+U single point, 42 runs: from 9 s (30 atoms, 5×5×5 k-mesh, light settings) to 6.2 min (60 atoms, 180 k-points, spin-polarised) on 16 vCPUs (AMD EPYC), summing to 30 min.", "r²SCAN+U relaxation, 10 runs (spin-polarised): from 21 s (30 atoms, 63 k-points, 6 steps) to 6.4 min (60 atoms, 72 k-points, 8 steps) on 16 vCPUs (AMD EPYC), summing to 24 min.", "r²SCAN+U search for the lowest filling of the orbitals, 2 runs (30 atoms, 12 k-points, spin-polarised, light settings): 24 to 25 s each on 4 vCPUs (AMD EPYC).", "r²SCAN+U search for the lowest filling of the orbitals (60 atoms, 4 k-points, spin-polarised, light settings): 96 s on 16 vCPUs (AMD EPYC).", "r²SCAN+U single point with band energies, 4 runs (30 atoms, 360 k-points, spin-polarised): from 46 s (bands at 4 k-points) to 85 s (bands at 145 k-points) on 16 vCPUs (AMD EPYC), summing to 3.9 min.", "Together these used 16 vCPU-hours."]}}